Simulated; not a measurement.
{"formula": "Pt4GaSb", "space_group": "P4/mmm", "property": "Mössbauer parameters", "of": {"nucleus": "121Sb"}, "method": {"name": "r²SCAN", "program": "dft", "known_error": "In our tests its isomer shifts missed 16 measured ones by 0.5 mm/s on average, and its quadrupole couplings missed 83 measured ones of various elements, three of them Sb's, by 10% in the median."}, "notes": ["The parameters are for atoms at rest. Velocities are for the γ ray of 37.13 keV. The coupling is eQVzz, for the ground level's tabulated quadrupole moment Q of −543 mb (Stone, IAEA, INDC(NDS)-0833, 2021).", "The isomer shift is against InSb, from the density at the nucleus by a straight line that is fitted to the measured shifts of 16 sites. In our tests that line put InSb itself at +0.47 mm/s, and not at zero. How well it ranks similar crystals hasn't been tested.", "Spin–orbit coupling is left out, which can move the gradients at and beside Pt and Sb. In our tests it moved some heavy elements' by next to nothing, and Bi's in Bi₂Se₃ by over half."], "values": {"sites": {"Sb": {"isomer_shift_mm_per_s": 2.31, "quadrupole_coupling_mm_per_s": 2.65, "Vzz_1e21_V_per_m2": -6.04, "asymmetry": 0, "Vzz_axis": "along c"}}}, "structure": {"cell": {"a": 3.984, "c": 6.767}, "sites": [["Pt", "4i", 0, 0.5, 0.2331], ["Ga", "1a", 0, 0, 0], ["Sb", "1d", 0.5, 0.5, 0.5]], "relaxed_in": "r²SCAN", "starting_structure": "a calculated one from the Alexandria database"}, "ground_state": {"method": "r²SCAN", "program": "dft", "energy_above_hull_meV_per_atom": 28, "magnetic_order": "none"}, "notes_on_the_results": {"notes": ["By Löwdin's projections, Sb's valence shell holds 1.60 s and 3.19 p electrons, of which the p orbital along the axis of Vzz holds 1.11 electrons, and the two across it 1.04 each on average. These counts move charge from anions to cations, so they compare only between sites with like neighbours, and to about 0.03 electron. In our tests an imbalance of under 0.2 electron followed the gradient poorly. In a few test crystals an s electron was worth about −19 mm/s of shift, and a p electron +1."]}, "run_times": {"this_property": ["r²SCAN single point with electric field gradients (6 atoms, 3,600 k-points): 11 s on 16 vCPUs (AMD EPYC).", "r²SCAN single point with electric field gradients (6 atoms, 1,728 k-points): 18 s on 4 vCPUs (AMD EPYC).", "r²SCAN single point (6 atoms, 810 k-points): 15 s on 4 vCPUs (AMD EPYC).", "Together these used 5.1 vCPU-minutes."]}}